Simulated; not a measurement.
{"title": "The resistivity that dilute C adds to LiAl", "method": "Plane-wave PAW DFT in our DFT code, at 570 eV with a Fermi–Dirac smearing of 0.1 eV. In a small cell of 64 sites, r²SCAN relaxed each defect from one or more shaken starts with no symmetry, and the lowest end was searched for lower electronic and magnetic states in each functional but LAK, which is run without spin, and only where r²SCAN finds no moment. A moment that gains under 0.01 eV is dropped. That form, and up to two within 0.2 eV of it, were then relaxed with their symmetry held in a large cell of 256 sites at the crystal's own lattice, which chose between them. The resistivity is that of a lone defect in the infinite metal, to all orders in the large cell's self-consistent potential (on 3×3×3 k-points), and is averaged over its equivalent sites and orientations. One at.% is one defect for each 100 of the crystal's atoms. At the Li site and the Al site, a separate search in that small cell began with the guest in holes beside the empty site, or in the place of an unlike neighbour that had moved onto it. A few of its lowest new ends were further starts, and were ranked in the large cell too. One is taken if it's lower by about 0.02 eV or more. At the Li site, a lower form of another sort, with the guest well off that site or a host atom off its own, is given separately, as a pair. Its gain is from the final runs, while the energies of the next lowest ends are the relaxations', so the two can differ. PBEsol, RPBE and LAK take the same structure, scaled to their own volume of the crystal. It's the cold, dilute limit, with no phonons, clusters or Kondo effect, and with no spin–orbit coupling unless that is named.", "our tests": "In our r²SCAN tests on about ten symmetric defects in six good metals, a denser mesh or a smearing of 0.04 eV changed the resistivity by at most 2%, and a cell of half the size by at most 4% (or 5% for one very weak scatterer). On 28 impurities' places, about twice as many fresh starts of the same kinds found nothing lower by more than about 0.01 eV, but other kinds of start often did. The functionals' spread is no bound on the error. Every guest between the sites also had a separate search, which began with it in a host atom's place. That found a lower form for about one in twelve, all in compounds, and their records give that form or tell of it. About half of all the guests between the sites also had a wider search in VASP, which led to a form lower than ours for about 4% of them, so some of the rest probably have one too. Where H, B, C, N, O, F, P, S, Cl or Ar stands for a host atom, it was also searched from farther off that site. That found a lower form or pair at about one site in five, as their records say. Other guests had that search only in a few roomy hosts. About 600 of the searched sites also had a wider search in VASP, which led to a still lower form or pair at about 4% of them, so some of the rest probably have one too.", "lab check": "This method passed its lab check on elemental metals. The main method differed from the measured residual resistivities of 67 solutes and vacancies, in 12 elemental metals, by 30% on average, where our limit for passing is 35%. The 6 vacancies were off by a factor of 1.6 on average (5 too high), and the 12 solutes in cobalt by a factor of 1.6 on average (11 too low). The worst was a magnetic solute, too low by a factor of 4.9 in r²SCAN, but within a quarter in three other functionals. The main method differed from 6 less certain values, among them Ru's only two, by a factor of 2.3 on average. We found no measurement for Rh, Ir or a compound.", "host": {"formula": "LiAl", "structure": "B32", "space group": "Fd-3m (227)", "a, b and c in r²SCAN, Å": [6.344, 6.344, 6.344]}, "defects": [{"defect": "C between the sites", "the added resistivity in the dilute limit, in µΩ·cm per at.%, as a mean over directions": {"r²SCAN": 174.0, "PBEsol": 107.0, "RPBE": 112.0, "LAK": 265.0}, "the methods' range, as % of their mean": 96, "that resistivity from the small cell, in r²SCAN": {"relaxed": 170.0}, "the relaxed defect, in r²SCAN": {"nearest atoms' distances from it, Å (and those of their sites in the perfect crystal)": ["1 Al at 1.92 (1.52)", "2 Al at 1.97 (2.24)", "1 Li at 1.98 (1.65)", "2 Li at 2.09 (2.24)"], "largest move of a host atom, Å": 0.4, "swelling of the crystal at a fixed number of sites, Å³, from the stress": 10.8}, "search": {"starts": 5, "of which ended in this form": 4, "next lowest ends, in r²SCAN": [{"eV higher, in the small cell": 0.58, "nearest atoms": {"Al": 2}, "shortest distance, Å": 1.85}]}}, {"defect": "C beside a vacancy on the Li site", "the added resistivity in the dilute limit, in µΩ·cm per at.%, as a mean over directions": {"r²SCAN": 193.0, "PBEsol": 115.0, "RPBE": 118.0, "LAK": 297.0}, "the methods' range, as % of their mean": 101, "that resistivity from the small cell, in r²SCAN": {"relaxed": 192.0, "with the host's atoms left on their sites": 220.0}, "the relaxed defect, in r²SCAN": {"nearest atoms' distances from it, Å (and those of their sites in the perfect crystal)": ["1 Al at 1.92 (1.54)", "2 Al at 1.93 (2.24)", "2 Li at 2.06 (2.24)"], "largest move of a host atom, Å": 0.46, "distance from the site's middle, Å": 1.64, "swelling of the crystal at a fixed number of sites, Å³, from the stress": 5.4}, "search": {"starts": 6, "of which ended in this form": 2, "next lowest ends, in r²SCAN": [{"eV higher, in the large cell": 0.03, "nearest atoms": {"Al": 4, "Li": 2}, "shortest distance, Å": 1.99}, {"eV higher, in the small cell": 0.25, "nearest atoms": {"Al": 4, "Li": 2}, "shortest distance, Å": 1.97}, {"eV higher, in the small cell": 0.67, "nearest atoms": {"Al": 4, "Li": 1}, "shortest distance, Å": 1.97}]}, "doubts": ["Some of these results are doubtful; see the notes after them."], "notes_on_the_results": {"doubts": ["In r²SCAN it's only metastable, since the same atoms are 0.23 eV lower as a pair: C in a hole 3.4 Å from a vacancy on the Li site.", "Another form lies within 0.04 eV, and may be the real one."]}}, {"defect": "C near the Al site, with its atom gone and one or more others displaced", "the added resistivity in the dilute limit, in µΩ·cm per at.%, as a mean over directions": {"r²SCAN": 305.0, "PBEsol": 172.0, "RPBE": 176.0, "LAK": 494.0}, "the methods' range, as % of their mean": 112, "that resistivity from the small cell, in r²SCAN": {"relaxed": 322.0}, "the relaxed defect, in r²SCAN": {"nearest atoms' distances from it, Å (and those of their sites in the perfect crystal)": ["1 Al at 1.93 (1.61)", "1 Al at 1.95 (2.33)", "1 Al at 1.97 (2.16)", "1 Li at 2.06 (1.57)", "2 Li at 2.09 (2.24)"], "largest move of a host atom, Å": 2.68, "distance from the site's middle, Å": 4.74, "its distance from the nearest site, which is Li's, Å": 1.57, "host atoms that moved over 1 Å": ["Li by 2.68 Å, to 0.09 Å from the nearest site, which is Al's"], "swelling of the crystal at a fixed number of sites, Å³, from the stress": 5.9}, "search": {"starts": 9, "of which ended in this form": 1, "next lowest ends, in r²SCAN": [{"eV higher, in the large cell": 0.23, "nearest atoms": {"Al": 2, "Li": 4}, "shortest distance, Å": 1.88}, {"eV higher, in the large cell": 0.24, "nearest atoms": {"Al": 3, "Li": 3}, "shortest distance, Å": 1.94}, {"eV higher, in the large cell": 0.56, "nearest atoms": {"Al": 2, "Li": 5}, "shortest distance, Å": 1.99}]}, "doubts": ["Some of these results are doubtful; see the notes after them."], "notes_on_the_results": {"doubts": ["Its r²SCAN energy of formation is about 0.4 eV lower than in the small cell, and so may not have converged.", "Even the large cell's outer half moves by 0.04 Å (rms), where under 0.01 is usual, so the defect's resistivity and energy may depend on the cell.", "In LAK the program warns that the defect's disturbance fills the supercell."]}}], "lower pairs": [{"defect": "C in a hole 3.4 Å from a vacancy on the Li site", "the added resistivity in the dilute limit, in µΩ·cm per at.%, as a mean over directions": {"r²SCAN": 190.0, "PBEsol": 113.0, "RPBE": 116.0, "LAK": 301.0}, "the methods' range, as % of their mean": 104, "its energy less that of C beside a vacancy on the Li site, which has the same atoms, eV": {"r²SCAN": -0.23, "PBEsol": -0.21, "RPBE": -0.18}, "that resistivity from the small cell, in r²SCAN": {"relaxed": 200.0}, "the relaxed defect, in r²SCAN": {"nearest atoms' distances from it, Å (and those of their sites in the perfect crystal)": ["1 Al at 1.91 (1.50)", "1 Al at 1.97 (2.16)", "1 Al at 1.98 (2.33)", "1 Li at 1.98 (1.68)", "1 Li at 2.09 (2.23)", "1 Li at 2.09 (2.26)"], "largest move of a host atom, Å": 0.42, "distance from the site's middle, Å": 3.44, "swelling of the crystal at a fixed number of sites, Å³, from the stress": 5.9}, "search": {"starts": 7, "of which ended in this form": 1, "next lowest ends, in r²SCAN": [{"eV higher, in the large cell": 0.23, "nearest atoms": {"Al": 3, "Li": 2}, "shortest distance, Å": 1.92}]}, "doubts": ["Some of these results are doubtful; see the notes after them."], "notes_on_the_results": {"doubts": ["Even the large cell's outer half moves by 0.03 Å (rms), where under 0.01 is usual, so the defect's resistivity and energy may depend on the cell.", "In r²SCAN the pair is hardly bound, if at all, as its energy is +0.11 eV against two separate defects, C between the sites and a vacancy on the Li site."]}}], "series": ["The resistivity of C between the sites in conductors for wiring", "The resistivity of foreign atoms between the sites of LiAl", "The resistivity of C in place of an atom in conductors for wiring", "The resistivity of foreign atoms on the Li site of LiAl", "The resistivity of C paired with a vacancy or a displaced atom in conductors for wiring"], "structures, in r²SCAN": {"crystal": {"primitive vectors, Å": [[0.0, 3.1721, 3.1721], [3.1721, 0.0, 3.1721], [3.1721, 3.1721, 0.0]], "atoms, Å": ["Li 1.5861 1.5861 1.5861", "Li 0 0 0", "Al 4.7582 4.7582 4.7582", "Al 3.1721 3.1721 3.1721"], "supercell, in primitive vectors": [[4, 0, 0], [0, 4, 0], [0, 0, 4]]}, "C between the sites": {"place in the crystal, Å": [3.172, 3.172, 1.651], "nearest atoms, from there": ["C 0 0 0", "Al 0 0 1.917", "Al -1.385 1.385 -0.221", "Al 1.385 -1.385 -0.221", "Li 0 0 -1.982", "Li -1.472 -1.472 -0.167", "Li 1.472 1.472 -0.167", "Li 0.015 -3.113 1.574", "Li 3.113 -0.015 1.574", "Li -3.113 0.015 1.574", "Li -0.015 3.113 1.574", "Al -3.204 0.004 -1.728", "Al -0.004 3.204 -1.728", "Al 0.004 -3.204 -1.728", "Al 3.204 -0.004 -1.728", "Al 1.612 1.612 3.229", "Al -1.612 -1.612 3.229", "Al -1.622 -1.622 -3.312", "Al 1.622 1.622 -3.312", "Li -1.611 1.611 -3.324", "Li 1.611 -1.611 -3.324", "Li 1.642 -1.642 3.304", "Li -1.642 1.642 3.304", "Al -3.049 3.049 1.477", "Al 3.049 -3.049 1.477", "Li -3.071 3.071 -1.613", "Li 3.071 -3.071 -1.613"]}, "C beside a vacancy on the Li site": {"place in the crystal, Å": [1.586, 1.586, 1.586], "nearest atoms, from there": ["C 0 -1.636 0", "Al -1.342 -1.29 1.342", "Al 1.342 -1.29 -1.342", "Li -1.443 -1.358 -1.443", "Li 1.443 -1.358 1.443", "Li 1.466 1.563 -1.466", "Li -1.466 1.563 1.466", "Al 1.558 1.602 1.558", "Al -1.558 1.602 -1.558", "Al 0.001 0.083 3.25", "Al 0 3.251 0", "Al -3.25 0.083 -0.001", "Al 3.25 0.083 0.001", "Al -0.001 0.083 -3.25", "Al 0 -3.553 0", "Li -3.051 -0.009 3.051", "Li 3.051 -0.009 -3.051", "Li -3.069 -3.173 0.024", "Li -0.024 -3.173 3.069", "Li 0.024 -3.173 -3.069", "Li 3.069 -3.173 -0.024", "Li 3.139 0.022 3.139", "Li -3.139 0.022 -3.139", "Li 3.176 3.173 0.004", "Li -0.004 3.173 -3.176", "Li 0.004 3.173 3.176", "Li -3.176 3.173 -0.004"]}, "C near the Al site, with its atom gone and one or more others displaced": {"place of the site that lost its atom, Å": [4.758, 4.758, 4.758], "nearest atoms, from there": ["Li 0.009 -0.061 0.061", "Li -1.488 1.457 -1.457", "Li 1.512 -1.545 -1.506", "Li 1.512 1.506 1.545", "Al 1.588 1.576 -1.576", "Li -2.714 -0.338 0.338", "Al -1.54 -1.619 -1.684", "Al -1.54 1.684 1.619", "Al 1.674 -1.604 1.604", "Li -0.142 -3.012 0.164", "Li -0.142 -0.164 3.012", "Li 3.178 0 0", "Li 0.026 0.004 -3.195", "Li 0.026 3.195 -0.004", "Al -3.06 -3.198 0.018", "Al -3.06 -0.018 3.198", "Al -0.006 -3.132 3.132", "Al 0.014 3.154 -3.154", "Al 3.164 3.162 -0.005", "Al 3.164 0.005 -3.162", "Al -3.095 -0.016 -3.233", "Al -3.095 3.233 0.016", "Al 3.188 -0.009 3.171", "Al 3.188 -3.171 0.009", "Al 0.032 3.191 3.183", "Al 0.032 -3.183 -3.191", "C -4.736 -0.061 0.061", "Al -4.469 1.306 -1.306", "Li -4.582 -1.499 -1.45", "Li -4.582 1.45 1.499", "Al -4.678 -1.453 1.453", "Al -6.661 0.01 -0.01"]}, "C in a hole 3.4 Å from a vacancy on the Li site": {"place of the site that lost its atom, Å": [1.586, 1.586, 1.586], "nearest atoms, from there": ["Li 1.376 -1.354 1.429", "Li -1.451 -1.43 -1.45", "Li -1.36 1.562 1.481", "Al 1.532 -1.506 -1.552", "Al -1.536 -1.517 1.559", "Li 1.504 1.445 -1.671", "Al -1.581 1.532 -1.674", "Al 1.423 1.709 1.715", "Al 3.114 0.116 0.022", "Al -3.179 0.038 0.008", "Al -0.001 -3.196 0.004", "Al -0.023 -0.034 -3.277", "Al -0.049 3.256 -0.407", "Al -0.002 -0.024 3.302", "C 0.05 3.101 1.499", "Li 3.07 0.056 3.143", "Li 3.1 -3.115 0.022", "Li -3.129 -3.129 0.006", "Li 0.01 -3.112 3.152", "Li -0.014 -3.127 -3.139", "Li -3.128 0.034 3.14", "Li 3.112 3.158 -0.062", "Li -3.112 3.191 -0.056", "Li 3.169 -0.02 -3.193", "Li -3.165 -0.035 -3.198", "Li -0.006 3.158 -3.219", "Li 0.034 3.073 3.478", "Al -1.335 4.495 1.731", "Li 1.481 4.609 1.687"]}}, "run_times": ["r²SCAN relaxation of the perfect crystal in our DFT code (4 atoms): 9 s on 8 vCPUs (AMD EPYC).", "r²SCAN relaxations from several starts, without symmetry, in our DFT code, 7 runs (64 to 65 atoms): 107 to 1,084 s each on 16 vCPUs (AMD EPYC, AMD EPYC 9755, Intel Xeon).", "r²SCAN search for lower electronic states in our DFT code, 4 runs (64 to 65 atoms): 116 to 411 s each on 16 vCPUs (AMD EPYC, Intel Xeon).", "PBEsol stresses of the perfect crystal, for its volume, in our DFT code (4 atoms): 9 s on 8 vCPUs (AMD EPYC).", "PBEsol search for lower electronic states in our DFT code, 4 runs (64 to 65 atoms): 82 to 211 s each on 16 vCPUs (AMD EPYC, Intel Xeon, Intel Xeon 6975P-C).", "RPBE stresses of the perfect crystal, for its volume, in our DFT code (4 atoms): 9 s on 8 vCPUs (AMD EPYC).", "RPBE search for lower electronic states in our DFT code, 4 runs (64 to 65 atoms): 54 to 105 s each on 16 vCPUs (AMD EPYC, Intel Xeon, Intel Xeon 6975P-C).", "r²SCAN relaxation in our DFT code, 8 runs (256 to 257 atoms): 333 to 677 s each on 16 vCPUs (AMD EPYC, Intel Xeon, Intel Xeon 6975P-C, Intel Xeon Platinum 8488C).", "r²SCAN residual resistivity in our DFT code, 9 runs (64 to 257 atoms): 275 to 2,793 s each on 16 vCPUs (AMD EPYC, AMD EPYC 9755, Intel Xeon, Intel Xeon 6975P-C).", "PBEsol residual resistivity in our DFT code, 3 runs (256 to 257 atoms): 245 to 1,482 s each on 16 vCPUs (AMD EPYC, AMD EPYC 9755, Intel Xeon).", "RPBE residual resistivity in our DFT code, 4 runs (256 to 257 atoms): 470 to 747 s each on 16 vCPUs (Intel Xeon, Intel Xeon 6975P-C).", "LAK stresses of the perfect crystal, for its volume, in our DFT code (4 atoms): 12 s on 8 vCPUs (Intel Xeon).", "LAK residual resistivity in our DFT code, 3 runs (256 to 257 atoms): 615 to 2,043 s each on 16 vCPUs (AMD EPYC, Intel Xeon, Intel Xeon 6975P-C).", "r²SCAN single point on the perfect supercell in our DFT code, 2 runs (64 to 256 atoms): 9 to 19 s each on 16 vCPUs (AMD EPYC).", "PBEsol single point on the perfect supercell in our DFT code (256 atoms): 16 s on 16 vCPUs (Intel Xeon).", "RPBE single point on the perfect supercell in our DFT code (256 atoms): 14 s on 16 vCPUs (AMD EPYC).", "r²SCAN stresses of the perfect crystal, for its volume, in our DFT code (4 atoms): 12 s on 8 vCPUs (Intel Xeon).", "PBEsol residual resistivity in our DFT code, in which at least one calculation stopped for want of memory: 305 s on 16 vCPUs (Intel Xeon).", "PBEsol residual resistivity in our DFT code (256 atoms): 30 s on one H100.", "LAK residual resistivity in our DFT code, in which at least one calculation stopped for want of memory: 409 s on 16 vCPUs (Intel Xeon).", "LAK residual resistivity in our DFT code (256 atoms): 59 s on one H100."]}